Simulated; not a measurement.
{"formula": "Cu7GaSi2", "space_group": "I4/mmm", "property": "relaxed structure and formation energy", "method": {"name": "r²SCAN", "program": "dft", "known_error": "On alloys and other crystals with few anions or none in our tests, it missed measured formation enthalpies by 0.05 eV per atom and volumes by 1.5% on average. Its competing phases and elements may have used any of our builds. Put on one zero, their energies agreed within 0.13 meV per atom in nine of ten, but about one magnetic run in fifty ended in another state."}, "notes": ["A learned potential took the relaxation's first steps, and DFT finished it. No distortion of lower symmetry was looked for, except any that an order of spins or orbitals brings, so the crystal may be unstable against one.", "The hull is built from a list of measured and predicted phases of these elements, in the same method. Most of those were relaxed by a learned potential and then loosely by DFT, which in a few left the potential's cell as it was.", "In our tests the cohesive energies of 22 transition metals missed by 0.4 eV per atom on average, and a compound carries its elements' errors in proportion.", "The states at the Fermi level are averaged over about 0.1 eV.", "A label such as Cu1 counts that element's sites, in the structure's order.", "The formation energy is relative to fcc Cu, α-Ga and diamond Si.", "Our list of phases has no other structure of this formula, so none was compared."], "values": {"formation_energy_eV_per_atom": -0.011, "energy_above_hull_meV_per_atom": 75, "cohesive_energy_eV_per_atom": 3.95, "band_gap_eV": 0.0, "states_at_fermi_level_per_eV_per_atom": 0.27, "unenhanced_sommerfeld_coefficient_mJ_per_K2_per_mol_of_atoms": 0.64, "density_g_per_cm3": 7.23, "volume_Å3_per_atom": 13.11, "magnetic_order": "none", "dimensions_of_bonding": 3, "is_polar": false, "nearest_neighbours_Å": {"Cu–Si": 2.35, "Cu–Cu": 2.53, "Cu–Ga": 2.53}, "neighbours": {"Cu1": "8 Cu at 2.53 Å, 4 Ga at 2.81 Å and 2 Si at 2.81 Å", "Cu2": "4 Si at 2.40 Å and 6 Cu (2 at 2.59 and 4 at 2.81 Å)", "Cu3": "2 Si at 2.35 Å, 7 Cu (2 at 2.53, 1 at 2.59 and 4 at 2.81 Å) and 2 Ga at 2.53 Å", "Ga": "12 Cu (8 at 2.53 and 4 at 2.81 Å) [distorted cuboctahedron]", "Si": "9 Cu (4 at 2.35, 4 at 2.40 and 1 at 2.81 Å)"}, "shortest_distances_of_other_pairs_Å": {"Si–Si": 3.88, "Ga–Ga": 3.97, "Ga–Si": 3.98}, "lowest_mixture_of_other_formulas": [{"formula": "Cu4Si", "space_group": "P2_13", "share_of_atoms": 0.594, "formation_energy_eV_per_atom": -0.081, "structure_is_from": "our own calculations"}, {"formula": "Cu9Ga4", "space_group": "P-43m", "share_of_atoms": 0.325, "formation_energy_eV_per_atom": -0.118, "structure_is_from": "the Materials Project"}, {"formula": "Si", "share_of_atoms": 0.081}], "energy_above_that_mixture_meV_per_atom": 75}, "structure": {"cell": {"a": 3.975, "c": 16.596}, "sites": [["Cu", "2a", 0, 0, 0], ["Cu", "4d", 0, 0.5, 0.25], ["Cu", "8g", 0, 0.5, 0.0941], ["Ga", "2b", 0, 0, 0.5], ["Si", "4e", 0, 0, 0.1694]], "relaxed_in": "r²SCAN", "before_relaxation": {"source": "a calculated one from the Alexandria database", "space_group": "I4/mmm", "cell": {"a": 4.029, "c": 16.738}, "sites": [["Cu", "2a", 0, 0, 0], ["Cu", "4d", 0, 0.5, 0.25], ["Cu", "8g", 0, 0.5, 0.095], ["Ga", "2b", 0, 0, 0.5], ["Si", "4e", 0, 0, 0.1696]]}}, "notes_on_the_results": {"notes": ["No lower state came from starting with parallel spins."]}, "run_times": {"relaxation_and_ground_state": ["The learned potential PET-MAD, first guess at the structure, which DFT may not use (10 atoms): 17 s on 4 vCPUs (AMD EPYC).", "r²SCAN single point, 5 runs (10 atoms): from 7 s (243 k-points, light settings) to 15 s (675 k-points) on 4 vCPUs (AMD EPYC), summing to 52 s.", "r²SCAN relaxation (10 atoms, 400 k-points, 6 steps): 9 s on 16 vCPUs (AMD EPYC).", "r²SCAN single point with band energies (10 atoms, 400 k-points, bands at 157 k-points): 9 s on 16 vCPUs (AMD EPYC).", "Together these used 9.4 vCPU-minutes."]}}